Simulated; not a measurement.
{"formula": "C21H12OS2", "space_group": "P2/c", "property": "orbital make-up of the electronic states", "method": {"name": "r²SCAN+rVV10, with Löwdin's projections of the states", "program": "our DFT code", "known_error": "In our tests on 61 crystals, our DFT code and VASP agreed within 0.05 eV on a centre and 1 point on a share nine times in ten, but another choice of orbitals often changes a share by 10 to 60% of itself, and typically moves a centre by 0.1 eV, or by 0.3 for an early metal's d and 0.7 for a metal's p."}, "notes": ["Our DFT code projects the states on free atoms' orbitals, made orthogonal by Löwdin's method, and our own script averages over energy, so counts and shares are approximate.", "A shell's centre is the mean energy of the middle 80% of its filled states, over all its element's atoms, and its marks are the means around their 10% and 90% points. Its count includes its share of the bonds, so a formally empty shell has one too.", "Energies are from the valence-band top, and states are counted down to −12 eV. A shell may have gaps between its marks, so its centre is a mean and needn't be a level. Weight in a distant band can pull a mark far out, and the centre too.", "The shares of the highest filled and the lowest empty state are means over any states that are degenerate with them. Those within 0.3 eV can differ, since a flatter band nearby can outweigh that state.", "The rest of the states lies in shells that aren't named, such as most elements' outer s, or in no orbital, as between the atoms."], "caution": "Some of these results are doubtful; see the notes after them.", "structure": {"cell": {"a": 16.841, "b": 6.348, "c": 6.853, "beta": 91.31}, "sites": [["C", "2e", 0, 0.1642, 0.25], ["C", "4g", 0.0419, 0.1861, 0.727], ["C", "4g", 0.068, 0.0216, 0.2136], ["C", "4g", 0.1486, 0.0421, 0.172], ["C", "4g", 0.1845, 0.1523, 0.6502], ["C", "4g", 0.2661, 0.1998, 0.6012], ["C", "4g", 0.2865, 0.3917, 0.5134], ["C", "4g", 0.3267, 0.0531, 0.6404], ["C", "4g", 0.3646, 0.436, 0.4673], ["C", "4g", 0.4045, 0.0978, 0.5935], ["C", "4g", 0.4241, 0.2889, 0.507], ["H", "4g", 0.1791, 0.1905, 0.1538], ["H", "4g", 0.2405, 0.506, 0.4775], ["H", "4g", 0.3129, 0.0951, 0.2106], ["H", "4g", 0.3785, 0.4151, 0.8983], ["H", "4g", 0.4504, -0.0175, 0.6261], ["H", "4g", 0.4851, 0.323, 0.4709], ["O", "2e", 0, 0.3561, 0.25], ["S", "4g", 0.1173, 0.3568, 0.6861]], "relaxed_in": "r²SCAN+rVV10", "starting_structure": "a measured one from the Crystallography Open Database"}, "values": {"filled_shells": {"C 2p": {"electrons_per_atom": 2.7, "centre_eV": -5.53, "lower_mark_eV": -9.9, "upper_mark_eV": -1.8}, "H 1s": {"electrons_per_atom": 0.7, "centre_eV": -6.71, "lower_mark_eV": -10.4, "upper_mark_eV": -4.0}, "O 2p": {"electrons_per_atom": 4.5, "centre_eV": -4.68, "lower_mark_eV": -8.0, "upper_mark_eV": -1.6}, "S 3p": {"electrons_per_atom": 3.6, "centre_eV": -4.34, "lower_mark_eV": -8.2, "upper_mark_eV": -1.9}}, "shares_within_0.3_eV_of_the_valence_band_top_percent": {"C 2p": 98, "the rest": 2}, "shares_within_0.3_eV_of_the_conduction_band_bottom_percent": {"C 2p": 62, "O 2p": 19, "S 3p": 16, "the rest": 3}, "shares_of_the_highest_filled_state_percent": {"C 2p": 98, "the rest": 2}, "shares_of_the_lowest_empty_state_percent": {"C 2p": 62, "O 2p": 19, "S 3p": 15, "the rest": 4}}, "ground_state": {"method": "r²SCAN+rVV10", "program": "our DFT code", "energy_above_hull_meV_per_atom": 214, "magnetic_order": "none"}, "notes_on_the_results": {"notes": ["What a shell has below the lowest energy that is counted, as in the 2s bands of N, O and F, is left out, so its count can be short. That limit may run through a band here, so the marks and centres of H 1s may depend on it.", "The remaining notes are on the crystal's structure and ground state.", "Its volume ends 7% smaller than in the measured structure from which it began. The calculation leaves out thermal and zero-point expansion.", "In our tests on crystals of molecules, so narrow a gap in r²SCAN+rVV10 was typically 25 to 40% narrower than HSE06's, which may itself be too narrow."]}, "run_times": {"this_property": ["Our DFT code, r²SCAN+rVV10 single point with density of states (72 atoms, 75 k-points, 288-point k-mesh for the density of states): 1.8 min on 16 vCPUs (AMD EPYC)."]}}